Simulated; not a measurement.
{"formula": "NiPdSe", "space_group": "Pnma", "property": "relaxed structure and formation energy", "method": {"name": "r²SCAN", "program": "dft", "known_error": "On compounds other than oxides and halides in our tests, it missed measured formation enthalpies by 0.06 eV per atom and volumes by 1.6% on average. Its competing phases and elements may have used any of our builds. Put on one zero, their energies agreed within 0.13 meV per atom in nine of ten, but about one magnetic run in fifty ended in another state."}, "notes": ["A learned potential took the relaxation's first steps, and DFT finished it. No distortion of lower symmetry was looked for, except any that an order of spins or orbitals brings, so the crystal may be unstable against one.", "The hull is built from a list of measured and predicted phases of these elements, in the same method. Most of those were relaxed by a learned potential and then loosely by DFT, which in a few left the potential's cell as it was.", "In our tests the cohesive energies of 22 transition metals missed by 0.4 eV per atom on average, and a compound carries its elements' errors in proportion.", "The states at the Fermi level are averaged over about 0.1 eV.", "The formation energy is relative to ferromagnetic fcc Ni, fcc Pd (ferromagnetic in r²SCAN, unlike the real metal; the moments lower that metal by about 10 meV per Pd atom) and trigonal Se.", "Our list of phases has no other structure of this formula, so none was compared.", "This is the lowest state found from eight collinear starts."], "values": {"formation_energy_eV_per_atom": -0.192, "energy_above_hull_meV_per_atom": 71, "cohesive_energy_eV_per_atom": 3.95, "band_gap_eV": 0.0, "states_at_fermi_level_per_eV_per_atom": 0.56, "unenhanced_sommerfeld_coefficient_mJ_per_K2_per_mol_of_atoms": 1.32, "density_g_per_cm3": 9.18, "volume_Å3_per_atom": 14.71, "magnetic_order": "none", "dimensions_of_bonding": 3, "is_polar": false, "nearest_neighbours_Å": {"Ni–Se": 2.33, "Pd–Se": 2.56}, "neighbours": {"Ni": "4 Se (2 at 2.33, 1 at 2.42 and 1 at 2.63 Å), 2 Ni at 2.62 Å and 4 Pd (1 at 2.69, 1 at 2.70 and 2 at 2.71 Å) [NiSe₄ tetrahedron, uneven bonds, angles 100 to 117°]", "Pd": "5 Se (1 at 2.56, 2 at 2.76 and 2 at 2.85 Å), 4 Ni (1 at 2.69, 1 at 2.70 and 2 at 2.71 Å) and 2 Pd at 2.87 Å", "Se": "4 Ni (2 at 2.33, 1 at 2.42 and 1 at 2.63 Å) and 5 Pd (1 at 2.56, 2 at 2.76 and 2 at 2.85 Å)"}, "lowest_mixture_of_other_formulas": [{"formula": "Pd17Se15", "space_group": "Pm-3m", "share_of_atoms": 0.627, "formation_energy_eV_per_atom": -0.375, "structure_is_from": "the Materials Project"}, {"formula": "Ni", "share_of_atoms": 0.275}, {"formula": "Ni3Se2", "space_group": "R32", "share_of_atoms": 0.098, "formation_energy_eV_per_atom": -0.289, "structure_is_from": "the Materials Project"}], "energy_above_that_mixture_meV_per_atom": 71}, "structure": {"cell": {"a": 8.309, "b": 3.567, "c": 5.958}, "sites": [["Ni", "4c", 0.1153, 0.25, 0.01], ["Pd", "4c", 0.418, 0.25, 0.8497], ["Se", "4c", 0.3421, 0.25, 0.2653]], "relaxed_in": "r²SCAN", "before_relaxation": {"source": "a calculated one from the Alexandria database", "space_group": "Pnma", "cell": {"a": 8.374, "b": 3.59, "c": 6.039}, "sites": [["Ni", "4c", 0.1121, 0.25, 0.0097], ["Pd", "4c", 0.4155, 0.25, 0.8525], ["Se", "4c", 0.3411, 0.25, 0.2654]]}}, "notes_on_the_results": {"notes": ["Through its 4 Se, Ni shares a face with 1 Pd, edges with 2 Ni and 3 Pd, and corners with 8 Ni (Ni–Se–Ni 100 to 172°) and 11 Pd. Through its 5 Se, Pd shares a face with 1 Ni, edges with 3 Ni and 6 Pd, and corners with 11 Ni and 8 Pd (Pd–Se–Pd 111 to 175°).", "The relaxed crystal is itself among the listed phases, one built by analogy."]}, "run_times": {"relaxation_and_ground_state": ["The learned potential PET-OMat, first guess at the structure, which DFT may not use (12 atoms): 7 s on 4 vCPUs (Intel Xeon).", "r²SCAN single point, 9 runs (12 atoms): from 16 s (168 k-points, light settings) to 48 s (168 k-points, spin-polarised, light settings) on 4 vCPUs (AMD EPYC), summing to 4.4 min.", "r²SCAN single point, 5 runs (spin-polarised): from 11 s (12 atoms, 168 k-points, light settings) to 40 s (24 atoms, 96 k-points, light settings) on 16 vCPUs (AMD EPYC), summing to 2.2 min.", "r²SCAN relaxation, 2 runs (12 atoms, 240 k-points, spin-polarised, 7 steps): 24 to 28 s each on 16 vCPUs (AMD EPYC).", "r²SCAN single point with band energies (12 atoms, 270 k-points, bands at 212 k-points): 21 s on 16 vCPUs (AMD EPYC).", "Together these used 73 vCPU-minutes."]}}